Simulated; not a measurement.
{"formula": "BiAl2S4", "space_group": "P4/nnc", "property": "refractive index and optical absorption", "method": {"name": "r²SCAN with spin–orbit coupling, by independent particles, with the shift that would give HSE06's gap without the coupling, and without excitons, local fields or phonons", "program": "dft", "known_error": "In our tests it missed 15 measured gaps of compounds of Tl, Pb or Bi by 0.4 eV on average, mostly too low, and eight refractive indices were 4% too high."}, "notes": ["Each transition is smeared by 0.1 eV, which limits how well an onset is placed.", "The remaining notes are on the crystal's structure and ground state.", "Without spin–orbit coupling, the gap in r²SCAN of a compound of Pb, Bi or Po can be far wider than the real one, as it is in PbTe and Bi₂Te₃.", "With spin–orbit coupling a gap in r²SCAN is usually too narrow, so it needn't be nearer the real one than the gap without."], "values": {"refractive_index_at_long_wavelengths": 2.51, "electronic_permittivity": 6.3, "refractive_index_at_589_nm": 2.8, "refractive_index_at_589_nm_by_polarisation": {"across c": 2.81, "along c": 2.78}, "birefringence_at_long_wavelengths": 0.097, "birefringence_at_589_nm": 0.03, "abbe_number": null, "onset_of_direct_absorption_at_1_per_μm_eV": 2.48, "onset_above_band_gap_eV": 0.07, "onset_of_direct_absorption_at_10_per_μm_eV": 2.69, "direct_absorption_at_589_nm_per_μm": 0, "efficiency_of_an_ideal_solar_cell_0.5_μm_thick_by_direct_absorption_percent": 12.3}, "structure": {"origin_choice": 2, "cell": {"a": 7.621, "c": 11.944}, "sites": [["Bi", "4e", 0.25, 0.25, 0.1188], ["Al", "4c", 0.25, 0.75, 0.75], ["Al", "4d", 0.25, 0.75, 0], ["S", "16k", 0.0895, 0.5944, 0.6251]], "relaxed_in": "r²SCAN", "starting_structure": "a calculated one from the Materials Project"}, "ground_state": {"method": "r²SCAN", "program": "dft", "energy_above_hull_meV_per_atom": 0, "magnetic_order": "none"}, "notes_on_the_results": {"notes": ["Every transition is moved up by 0.42 eV, which without the coupling would make the least direct gap 3.50 eV, as in HSE06. The coupling narrows r²SCAN's least direct gap by 1.02 eV, to 2.07 eV, which the shift makes 2.48 eV. It narrows r²SCAN's band gap by 0.96 eV, and the same change turns the 3.38 eV in HSE06 into 2.41 eV.", "Some polarisation reaches 1 per μm at 2.48 eV, and at 2.57 eV all of them do, a spread of 0.09 eV. By axis, it is first reached at 2.57 eV across c and 2.48 eV along c.", "Up to 9 eV, the mean ε₂, smoothed, has peaks of 4.7 at 2.9 eV, 8.6 at 5.1 eV and 8.1 at 8.0 eV.", "The mean index rises by 0.4768 from 656 to 486 nm, for an Abbe number of 3.8, which doesn't count, since the crystal absorbs at or near those wavelengths.", "Sunlight (AM1.5G) offers 7.4 mA/cm² above the band gap of 2.41 eV, of which a film 500 nm thick on a mirror, with no reflection at its front, absorbs 6.3 by direct transitions. With only the radiative loss of a perfect absorber with that gap, a film's efficiency would be 12.3%.", "Without the coupling, by the same functional and shift, absorption would reach 1 per μm at 3.50 eV, which is 0.12 eV above its band gap of 3.38 eV; the index at 589 nm would be 2.64; the Abbe number would be 10.5; a film's efficiency would be 1.2%."]}, "run_times": {"this_property": ["r²SCAN single point (28 atoms, 18 k-points): 14 s on 4 vCPUs (AMD EPYC).", "HSE06 single point with band energies (28 atoms, 18 k-points, bands at 4 k-points): 28 s on 32 vCPUs (AMD EPYC).", "r²SCAN+SOC single point with band energies (28 atoms, 18 k-points, with a search for the band edges over many further k-points): 23 s on 16 vCPUs (AMD EPYC).", "r²SCAN+SOC single point with independent-particle optics (28 atoms, 32 k-points, 864-point k-mesh for the optics, 252 empty bands): 41 min on 32 vCPUs (AMD EPYC).", "r²SCAN single point with independent-particle optics (28 atoms, 32 k-points, 864-point k-mesh for the optics, 126 empty bands): 2.9 min on 16 vCPUs (AMD EPYC).", "r²SCAN single point with independent-particle optics (28 atoms, 36 k-points, 126 empty bands): 9.7 min on 4 vCPUs (AMD EPYC).", "Together these used 24 vCPU-hours."]}}